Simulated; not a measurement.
{"material": "amorphous SiO₂/largely crystalline HfO₂ with an oxide layer of 75% Mo and 25% Ta", "family": "dipole layers between amorphous silica and largely crystalline hafnia", "design": {"dopant": "Ta", "codopant": "Mo", "share": 75}, "added_cations_1e14_per_cm2": {"Mo": 5.44, "Ta": 1.81}, "method": "Learned potentials made this structure. NEP89 quenched the two films, and PET-MAD relaxed them, and then, with every mass set to 25 u, melted the middle of the stack at 5000 K, held it at 3200 K for 4.5 ps, cooled it to 1400 K in 9 ps and then to 100 K, and relaxed it. r²SCAN at 500 eV (PAW, Γ point, dipole correction) then relaxed it for up to 12 steps, towards 0.12 eV/Å. Atoms tagged 0 stayed where the potentials put them, and those tagged 2 moved as one body. The undoped stacks' and crystalline oxides' values were calculated beforehand in the DFT code, with the same PAW files. A threshold shift is the vacuum step of a blank, which is the same stack with a layer of HfO₂, less this stack's.", "check_against_measurements": "This method missed its check: for six elements, differences between mean shifts were 0.32 V off, where 0.25 was allowed and predicting no change gives 0.44. That supports a large change's direction, and not its size. The other quantities are unchecked. No measured shift was compared for Mo.", "limits": "There is no silicon channel, gate metal or fixed charge, and the layer was put at the interface by hand. The potentials have no explicit long-range electrostatics. PET-MAD's energies favour large dipoles more than r²SCAN's do, so it probably exaggerates differences between layers. The slab's free faces can set its gap. The melt's height is fixed by an assumed volume for each oxide, which the added thickness mostly repeats.", "note": "This is one small glass. Its step scatters from glass to glass by 0.6 to 1.2 V, depending on the layer, so only the mean of many is a prediction. A state's shares are as the DFT code divides it among the atoms, and another division would give other shares.", "zero_of_the_shifts": "The blank only adds HfO₂ to HfO₂, which should shift nothing, yet its vacuum step lies 0.26 ± 0.05 V from that of the stack with no layer, for an unknown cause. So the zero of these shifts is unsure by about that much, and those from the blank were mostly more negative than the measured ones.", "threshold_shift_of_all_cells_V": {"mean": -0.42, "standard_error": 0.08, "cells": 127, "mean_from_the_stack_with_no_layer": -0.156}, "r2SCAN": {"vacuum_step_hafnia_less_silica_eV": -1.721, "slab_gap_eV": 2.853, "highest_filled_state_shares": {"Si": 0.0, "O": 0.95, "Hf": 0.05, "Ta": 0.0, "Mo": 0.0}, "lowest_empty_state_shares": {"Si": 0.01, "O": 0.39, "Hf": 0.0, "Ta": 0.01, "Mo": 0.59}, "threshold_shift_V": 0.116, "largest_force_left_eV_per_angstrom": 0.114, "dopants": {"Mo": {"effective_coordination_number": 3.89, "oxygen_bond_angstrom": 1.783, "share_of_its_oxygens_on_Si": 0.17, "share_of_its_oxygens_on_Hf": 0.29}, "Ta": {"effective_coordination_number": 4.8, "oxygen_bond_angstrom": 1.908, "share_of_its_oxygens_on_Si": 0.4, "share_of_its_oxygens_on_Hf": 0.1}}, "Si_O_Si_bridges": 44, "oxygens_on_one_Si": 8, "O_O_bonds": 0}, "structure_from_the_learned_potentials": {"cell_angstrom": [10.5, 10.5, 31.0], "elements": "Si Si O O Si O O Si O Si Si Si O O O O Si Si O O O O Si O O O O O Si O Si O O O O O Si O Si O Si O O O O O O O O O Si O Si Si Si Si O Si O O O O O Si Si O O O O O O Si O Hf O Hf O O O O O O O O O Hf O Hf Hf O O O O O O Hf Hf O Hf Hf O O O O O O Hf Hf O Hf Hf Hf O O Hf O Hf O O Hf O Hf O O Hf Hf O Hf O O O O O O Hf O O O O Hf O Hf O O O O O O Ta O O O O O O O O O O O Ta Mo O O Mo O Mo Mo O Mo O O O Mo O", "tags": "0110000100011010001011010101101001010110101110000001011100011110110101012221211111212112122112121111211222211121222122222222121122211122112211111111111111111111111111111111111", "positions_angstrom": [[4.136, 7.156, 6.515], [6.96, 9.962, 12.102], [7.811, 2.538, 11.133], [8.192, 3.64, 8.833], [0.783, 10.255, 6.167], [3.46, 0.611, 9.199], [5.888, 6.121, 8.734], [1.766, 5.602, 11.438], [10.328, 5.417, 8.112], [1.398, 2.364, 6.661], [1.23, 7.497, 6.086], [4.192, 8.834, 11.666], [8.248, 9.658, 11.126], [1.045, 3.868, 6.237], [2.954, 2.425, 10.709], [9.166, 0.664, 9.032], [3.33, 0.616, 7.592], [4.938, 7.411, 9.13], [1.704, 8.164, 18.444], [4.761, 0.127, 7.052], [6.526, 3.13, 13.378], [10.376, 9.156, 20.263], [5.347, 4.935, 7.712], [3.226, 10.161, 11.511], [4.253, 4.158, 8.621], [9.14, 3.765, 13.931], [7.31, 9.97, 7.268], [1.076, 6.296, 10.161], [8.726, 8.158, 10.723], [4.71, 5.647, 6.396], [8.762, 3.523, 10.327], [0.608, 2.029, 8.042], [0.932, 1.259, 5.532], [1.06, 0.609, 10.309], [3.703, 7.352, 8.074], [6.297, 2.081, 15.809], [5.804, 9.42, 7.336], [5.332, 3.302, 10.97], [8.222, 6.203, 11.847], [8.168, 1.87, 6.887], [0.009, 1.49, 9.445], [9.794, 10.191, 6.763], [6.244, 0.911, 12.117], [5.751, 9.116, 11.536], [6.532, 7.37, 15.14], [0.265, 6.257, 5.643], [1.03, 7.616, 7.716], [5.348, 8.243, 6.268], [2.071, 10.156, 7.185], [5.714, 8.797, 8.84], [7.937, 3.423, 7.26], [10.204, 2.815, 10.31], [8.584, 0.428, 7.51], [2.656, 0.829, 10.54], [3.926, 3.674, 10.222], [6.849, 8.951, 15.023], [6.418, 3.913, 7.083], [10.377, 4.962, 6.55], [2.784, 7.264, 5.658], [4.111, 7.632, 10.542], [9.412, 7.339, 12.001], [8.797, 4.923, 11.088], [6.635, 4.701, 15.48], [0.256, 6.779, 8.881], [6.404, 5.924, 14.408], [7.412, 7.134, 10.757], [2.973, 2.084, 6.962], [9.607, 7.859, 9.391], [0.846, 8.879, 5.316], [7.357, 9.358, 13.568], [8.918, 4.305, 6.305], [6.407, 2.5, 11.89], [3.573, 0.373, 25.62], [10.193, 7.371, 24.157], [6.059, 2.122, 23.856], [8.493, 5.64, 21.529], [6.056, 5.62, 23.864], [4.983, 9.129, 20.15], [4.627, 3.847, 22.008], [10.116, 6.385, 14.587], [4.705, 7.272, 21.981], [2.795, 7.739, 15.671], [0.807, 9.119, 23.864], [9.81, 5.592, 20.016], [0.805, 5.622, 23.87], [0.567, 7.212, 20.107], [6.84, 7.572, 18.272], [2.28, 2.122, 25.248], [5.957, 0.517, 20.276], [8.821, 3.87, 25.625], [8.782, 2.126, 23.661], [0.806, 4.678, 12.375], [9.955, 0.468, 22.004], [3.535, 2.128, 23.664], [7.416, 0.267, 21.702], [10.192, 3.871, 24.153], [3.242, 2.099, 21.513], [1.814, 5.57, 19.948], [0.654, 3.885, 20.29], [8.471, 2.167, 21.6], [6.057, 9.12, 23.861], [7.436, 7.631, 21.3], [7.358, 3.896, 21.902], [3.533, 9.119, 23.668], [3.571, 3.871, 25.623], [8.779, 5.62, 23.668], [2.279, 5.62, 25.253], [3.534, 9.109, 21.603], [4.619, 2.097, 20.071], [8.754, 9.175, 21.547], [2.278, 9.12, 25.252], [0.525, 0.613, 20.156], [8.821, 0.374, 25.615], [8.82, 7.371, 25.627], [7.528, 9.119, 25.249], [9.925, 7.311, 21.972], [10.196, 0.371, 24.148], [6.38, 3.87, 25.674], [3.53, 5.62, 23.667], [7.53, 2.122, 25.245], [3.57, 7.37, 25.621], [4.945, 0.372, 24.15], [6.382, 0.373, 25.674], [1.13, 3.869, 25.68], [3.192, 5.61, 21.507], [7.528, 5.62, 25.252], [9.897, 3.935, 22.009], [5.922, 3.841, 20.404], [1.132, 0.372, 25.675], [1.13, 7.373, 25.684], [6.38, 7.372, 25.677], [1.84, 2.177, 20.046], [4.686, 0.419, 22.025], [4.549, 5.524, 20.04], [4.942, 3.871, 24.149], [8.782, 9.117, 23.666], [2.12, 3.878, 21.799], [2.204, 7.574, 21.353], [0.808, 2.123, 23.861], [4.942, 7.369, 24.151], [9.793, 2.23, 20.135], [5.78, 7.14, 20.129], [5.552, 9.854, 15.412], [0.607, 3.449, 18.181], [7.969, 9.744, 19.41], [4.168, 5.136, 16.519], [4.872, 5.827, 13.86], [8.898, 2.36, 16.276], [3.272, 6.79, 14.016], [2.186, 5.31, 14.531], [0.074, 0.692, 18.124], [8.439, 1.197, 13.866], [3.981, 8.395, 13.217], [5.949, 0.404, 18.149], [4.35, 7.56, 18.087], [0.285, 4.011, 15.766], [4.052, 2.413, 16.733], [9.578, 7.749, 18.22], [5.936, 3.893, 18.202], [2.247, 6.802, 12.432], [5.097, 0.763, 16.624], [0.131, 2.177, 17.031], [7.417, 5.844, 13.175], [7.049, 5.528, 20.071], [8.148, 8.672, 17.988], [3.457, 10.142, 17.162], [7.962, 2.618, 14.597], [3.057, 8.39, 17.354], [7.113, 2.192, 20.065], [5.262, 3.856, 16.619], [2.241, 0.093, 21.253], [3.133, 4.902, 10.9], [1.333, 1.659, 15.962], [0.364, 4.906, 14.286], [7.959, 9.272, 16.227]]}, "structure_after_r2SCAN": {"cell_angstrom": [10.5, 10.5, 31.0], "elements": "Si Si O O Si O O Si O Si Si Si O O O O Si Si O O O O Si O O O O O Si O Si O O O O O Si O Si O Si O O O O O O O O O Si O Si Si Si Si O Si O O O O O Si Si O O O O O O Si O Hf O Hf O O O O O O O O O Hf O Hf Hf O O O O O O Hf Hf O Hf Hf O O O O O O Hf Hf O Hf Hf Hf O O Hf O Hf O O Hf O Hf O O Hf Hf O Hf O O O O O O Hf O O O O Hf O Hf O O O O O O Ta O O O O O O O O O O O Ta Mo O O Mo O Mo Mo O Mo O O O Mo O", "tags": "0110000100011010001011010101101001010110101110000001011100011110110101012221211111212112122112121111211222211121222122222222121122211122112211111111111111111111111111111111111", "positions_angstrom": [[4.136, 7.156, 6.515], [7.003, 10.038, 12.08], [7.84, 2.604, 11.15], [8.192, 3.64, 8.833], [0.783, 10.255, 6.167], [3.46, 0.611, 9.199], [5.888, 6.121, 8.734], [1.81, 5.673, 11.453], [10.328, 5.417, 8.112], [1.398, 2.364, 6.661], [1.23, 7.497, 6.086], [4.228, 8.889, 11.661], [8.261, 9.72, 11.069], [1.045, 3.868, 6.237], [2.977, 2.443, 10.705], [9.166, 0.664, 9.032], [3.33, 0.616, 7.592], [4.938, 7.411, 9.13], [1.937, 8.447, 18.456], [4.761, 0.127, 7.052], [6.627, 3.23, 13.399], [10.623, 9.48, 20.263], [5.347, 4.935, 7.712], [3.233, 10.192, 11.513], [4.253, 4.158, 8.621], [9.253, 3.94, 13.937], [7.31, 9.97, 7.268], [1.088, 6.333, 10.17], [8.729, 8.218, 10.668], [4.71, 5.647, 6.396], [8.788, 3.569, 10.316], [0.608, 2.029, 8.042], [0.932, 1.259, 5.532], [1.062, 0.632, 10.312], [3.703, 7.352, 8.074], [6.485, 2.304, 15.849], [5.804, 9.42, 7.336], [5.343, 3.348, 11.016], [8.264, 6.274, 11.802], [8.168, 1.87, 6.887], [0.005, 1.502, 9.443], [9.794, 10.191, 6.763], [6.299, 0.99, 12.171], [5.78, 9.208, 11.524], [6.657, 7.533, 15.138], [0.265, 6.257, 5.643], [1.03, 7.616, 7.716], [5.348, 8.243, 6.268], [2.071, 10.156, 7.185], [5.714, 8.797, 8.84], [7.937, 3.423, 7.26], [10.22, 2.842, 10.297], [8.584, 0.428, 7.51], [2.658, 0.852, 10.536], [3.943, 3.697, 10.233], [7.03, 9.107, 15.018], [6.418, 3.913, 7.083], [10.377, 4.962, 6.55], [2.784, 7.264, 5.658], [4.158, 7.66, 10.561], [9.443, 7.416, 11.933], [8.836, 4.984, 11.055], [6.786, 4.879, 15.477], [0.256, 6.779, 8.881], [6.505, 6.088, 14.409], [7.421, 7.188, 10.725], [2.973, 2.084, 6.962], [9.603, 7.877, 9.343], [0.846, 8.879, 5.316], [7.476, 9.456, 13.527], [8.918, 4.305, 6.305], [6.451, 2.577, 11.927], [3.791, 0.705, 25.618], [10.411, 7.703, 24.155], [6.277, 2.453, 23.855], [8.725, 5.961, 21.529], [6.275, 5.952, 23.862], [5.209, 9.444, 20.142], [4.856, 4.178, 22.006], [10.193, 6.661, 14.457], [4.937, 7.604, 21.984], [2.927, 7.904, 15.675], [1.026, 9.451, 23.862], [10.034, 5.908, 20.018], [1.024, 5.954, 23.868], [0.792, 7.53, 20.096], [7.083, 7.836, 18.279], [2.498, 2.454, 25.247], [6.164, 0.846, 20.269], [9.04, 4.202, 25.623], [9.0, 2.458, 23.659], [0.85, 4.788, 12.424], [10.185, 0.799, 21.993], [3.753, 2.46, 23.663], [7.651, 0.56, 21.65], [10.411, 4.203, 24.152], [3.468, 2.427, 21.514], [2.042, 5.895, 19.957], [0.887, 4.212, 20.298], [8.7, 2.48, 21.588], [6.276, 9.452, 23.86], [7.676, 7.968, 21.286], [7.592, 4.212, 21.895], [3.752, 9.451, 23.666], [3.789, 4.202, 25.621], [8.998, 5.952, 23.666], [2.497, 5.952, 25.252], [3.763, 9.433, 21.598], [4.836, 2.422, 20.068], [9.002, 9.495, 21.542], [2.497, 9.451, 25.25], [0.762, 0.938, 20.13], [9.04, 0.706, 25.613], [9.038, 7.703, 25.625], [7.746, 9.451, 25.248], [10.157, 7.634, 21.973], [10.414, 0.703, 24.146], [6.598, 4.202, 25.673], [3.748, 5.952, 23.665], [7.748, 2.454, 25.243], [3.788, 7.702, 25.62], [5.164, 0.704, 24.148], [6.601, 0.705, 25.673], [1.348, 4.201, 25.679], [3.424, 5.946, 21.505], [7.746, 5.952, 25.25], [10.124, 4.254, 22.008], [6.153, 4.169, 20.404], [1.351, 0.704, 25.673], [1.348, 7.705, 25.682], [6.598, 7.703, 25.675], [2.064, 2.506, 20.058], [4.916, 0.745, 22.023], [4.776, 5.862, 20.038], [5.16, 4.202, 24.148], [9.0, 9.449, 23.665], [2.353, 4.21, 21.801], [2.439, 7.908, 21.342], [1.026, 2.455, 23.86], [5.161, 7.701, 24.149], [10.015, 2.548, 20.118], [6.017, 7.468, 20.127], [5.775, 10.052, 15.439], [0.854, 3.794, 18.189], [8.271, 10.055, 19.308], [4.337, 5.354, 16.513], [4.968, 5.949, 13.884], [9.06, 2.586, 16.285], [3.35, 6.885, 14.032], [2.233, 5.445, 14.579], [0.387, 1.063, 18.085], [8.558, 1.344, 13.924], [4.05, 8.483, 13.228], [6.124, 0.643, 18.158], [4.577, 7.852, 18.037], [0.195, 4.438, 15.898], [4.244, 2.622, 16.784], [9.838, 7.996, 18.222], [6.136, 4.182, 18.212], [2.342, 6.867, 12.428], [5.273, 0.969, 16.63], [0.328, 2.566, 17.019], [7.49, 5.959, 13.159], [7.277, 5.852, 20.084], [8.405, 8.912, 17.956], [3.617, 10.384, 17.095], [8.085, 2.778, 14.629], [3.249, 8.626, 17.312], [7.33, 2.508, 20.065], [5.427, 4.071, 16.648], [2.478, 0.414, 21.229], [3.148, 4.93, 10.902], [1.506, 2.171, 15.877], [0.384, 5.136, 14.314], [8.192, 9.421, 16.162]]}, "run_times": ["melt and quench of 2 cells with the learned potential PET-MAD, 64 runs (175 atoms): 2,414 to 6,155 s each on 4 vCPUs (AMD EPYC, Intel Xeon).", "r²SCAN relaxation, 128 runs (175 atoms): 132 to 1,248 s each on 16 vCPUs (AMD EPYC, Intel Xeon).", "HSE06 single point, 4 runs (175 atoms): 655 to 1,782 s each on 16 vCPUs (AMD EPYC, Intel Xeon)."]}